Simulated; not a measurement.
{"formula": "YSc4Ga5", "space_group": "P4/mmm", "property": "orbital make-up of the electronic states", "method": {"name": "r²SCAN, with Löwdin's projections of the states", "program": "our DFT code", "known_error": "In our tests on 61 crystals, our DFT code and VASP agreed within 0.05 eV on a centre and 1 point on a share nine times in ten, but another choice of orbitals often changes a share by 10 to 60% of itself, and typically moves a centre by 0.1 eV, or by 0.3 for an early metal's d and 0.7 for a metal's p."}, "notes": ["Our DFT code projects the states on free atoms' orbitals, made orthogonal by Löwdin's method, and our own script averages over energy, so counts and shares are approximate.", "A shell's centre is the mean energy of the middle 80% of its filled states, over all its element's atoms, and its marks are the means around their 10% and 90% points. Its count includes its share of the bonds, so a formally empty shell has one too.", "Energies are from the Fermi level, and states are counted down to −17 eV. A shell may have gaps between its marks, so its centre is a mean and needn't be a level. Weight in a distant band can pull a mark far out, and the centre too.", "Densities of states are of both spins, and are converged to about 5%, except beside narrow peaks and in dips. Those at the Fermi level are averaged over about 0.1 eV, so beside a steep edge they take in its tail.", "The rest of the states lies in shells that aren't named, such as most elements' outer s, or in no orbital, as between the atoms. Most metals' empty p shells aren't projected on, so their neighbours' counts and shares take in part of that weight.", "The d shells of Y and Sc are wide enough to take in part of the neighbours' states, so their weight in the filled states and at the Fermi level can be too high."], "values": {"filled_shells": {"Y 4d": {"electrons_per_atom": 2.2, "centre_eV": -2.32, "lower_mark_eV": -6.5, "upper_mark_eV": -0.4}, "Sc 3d": {"electrons_per_atom": 1.9, "centre_eV": -2.03, "lower_mark_eV": -6.0, "upper_mark_eV": -0.3}, "Ga 4s": {"electrons_per_atom": 1.2, "centre_eV": -6.75, "lower_mark_eV": -8.5, "upper_mark_eV": -3.6}, "Ga 4p": {"electrons_per_atom": 2.3, "centre_eV": -2.67, "lower_mark_eV": -6.3, "upper_mark_eV": -0.9}}, "states_at_the_fermi_level_per_eV_per_atom": 0.41, "mean_states_per_eV_per_atom_in_ranges_from_the_fermi_level": {"−1.5 to 0 eV": 0.47, "−0.3 to 0 eV": 0.41, "0 to 0.3 eV": 0.43, "0 to 1.5 eV": 1.05}, "shares_at_the_fermi_level_percent": {"Sc 3d": 54, "Ga 4p": 20, "Y 4d": 13, "Ga 4s": 6, "the rest": 7}, "states_at_the_fermi_level_per_eV_per_atom_of_its_element": {"Y 4d": 0.53, "Sc 3d": 0.56, "Ga 4s": 0.05, "Ga 4p": 0.16}}, "structure": {"cell": {"a": 3.393, "c": 16.859}, "sites": [["Y", "1a", 0, 0, 0], ["Sc", "2g", 0, 0, 0.2095], ["Sc", "2g", 0, 0, 0.4034], ["Ga", "1d", 0.5, 0.5, 0.5], ["Ga", "2h", 0.5, 0.5, 0.1139], ["Ga", "2h", 0.5, 0.5, 0.3068]], "relaxed_in": "r²SCAN", "starting_structure": "a calculated one from the Alexandria database"}, "ground_state": {"method": "r²SCAN", "program": "our DFT code", "energy_above_hull_meV_per_atom": 74, "magnetic_order": "none"}, "notes_on_the_results": {"notes": ["Within 1.5 eV of the Fermi level the density of states, per eV and atom and averaged over about 0.1 eV, is highest (1.63) at +0.75 eV. Within 1.5 eV of the Fermi level it is lowest (0.39) at −0.05 eV."]}, "run_times": {"this_property": ["Our DFT code, r²SCAN single point with density of states (10 atoms, 363 k-points, 1,444-point k-mesh for the density of states): 17 s on 16 vCPUs (AMD EPYC)."]}}